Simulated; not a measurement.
{"material": "amorphous SiO₂/largely crystalline HfO₂ with an oxide layer of Ac, at 3.6×10¹⁴ cations/cm²", "family": "thinner and thicker dipole layers between amorphous silica and largely crystalline hafnia", "design": {"dopant": "Ac", "codopant": null, "share": 50, "cations": 4}, "added_cations_1e14_per_cm2": {"Ac": 3.63}, "method": "Learned potentials made this structure. NEP89 quenched the two films, and PET-MAD relaxed them, and then, with every mass set to 25 u, melted the middle of the stack at 5000 K, held it at 3200 K for 4.5 ps, cooled it to 1400 K in 9 ps and then to 100 K, and relaxed it. r²SCAN at 500 eV (PAW, Γ point, dipole correction) then relaxed it for up to 12 steps, towards 0.12 eV/Å. Atoms tagged 0 stayed where the potentials put them, and those tagged 2 moved as one body. The undoped stacks' and crystalline oxides' values were calculated beforehand in the DFT code, with the same PAW files. A threshold shift is the vacuum step of a blank, which is the same stack with a layer of HfO₂, less this stack's. The blank's layer has as many cations as this one. What HSE06 adds to the blank is taken from a blank with eight. No cell was tested for whether bonds still join the silica to the hafnia.", "check_against_measurements": "At this dose the method failed its check. With La, Al and Y, mean shifts from the blank were 0.165 V off, where predicting no shift gives 0.166, though the three came out in the measured order. From the stack with no layer, which wasn't the check's zero, they were 0.05 V off. The measured values were interpolated or scaled from other doses, and the other elements and quantities are unchecked at this one. No measured shift was compared for Ac.", "limits": "There is no silicon channel, gate metal or fixed charge, and the layer was put at the interface by hand. The potentials have no explicit long-range electrostatics. PET-MAD's energies favour large dipoles more than r²SCAN's do, so it probably exaggerates differences between layers. The slab's free faces can set its gap. The melt's height is fixed by an assumed volume for each oxide, which the added thickness mostly repeats.", "note": "This is one small glass. Its step scatters from glass to glass by 0.6 to 1.2 V, depending on the layer, so only the mean of many is a prediction. A state's shares are as the DFT code divides it among the atoms, and another division would give other shares.", "zero_of_the_shifts": "The blank only adds HfO₂ to HfO₂, which should shift nothing, yet its vacuum step lies 0.21 ± 0.05 V from that of the stack with no layer, for an unknown cause. So the zero of these shifts is unsure by about that much, and those from the blank were mostly more negative than the measured ones.", "threshold_shift_of_all_cells_V": {"mean": -0.321, "standard_error": 0.074, "cells": 128, "mean_from_the_stack_with_no_layer": -0.108}, "r2SCAN": {"vacuum_step_hafnia_less_silica_eV": -1.028, "slab_gap_eV": 4.391, "highest_filled_state_shares": {"O": 0.94, "Si": 0.0, "Hf": 0.04, "Ac": 0.02}, "lowest_empty_state_shares": {"O": 0.41, "Si": 0.0, "Hf": 0.58, "Ac": 0.01}, "threshold_shift_V": 0.365, "largest_force_left_eV_per_angstrom": 0.169, "dopants": {"Ac": {"effective_coordination_number": 5.33, "oxygen_bond_angstrom": 2.56, "share_of_its_oxygens_on_Si": 0.44, "share_of_its_oxygens_on_Hf": 0.69}}, "Si_O_Si_bridges": 45, "oxygens_on_one_Si": 6, "O_O_bonds": 0}, "structure_from_the_learned_potentials": {"cell_angstrom": [10.5, 10.5, 28.0], "elements": "O Si Si O Si Si O O O O O O O O Si Si O Si O O Si O Si O O O O O O O O O Si Si Si Si O Si O O O O O O O O O Si Si Si O O Si O Si Si Si O O Si O Si O O O O O O O O Si O O O O Hf O Hf Hf O O Hf O O Hf O O O O O O O O O Hf O O O O Hf Hf O Hf Hf Hf O O Hf O Hf O O Hf Hf Hf O Hf O Hf Hf O Hf O O O O O O O O O O O O Hf O O Hf O O Hf Hf O O Ac O O O Ac O O Ac Ac O", "tags": "0011110101001001111010101000011110000011100111111000010001011110000010012121122121112112222211121212122112222122222112121111111221211112222112121111111111", "positions_angstrom": [[3.792, 8.636, 7.648], [7.759, 6.128, 5.915], [9.756, 1.226, 9.449], [5.148, 9.932, 12.12], [10.459, 8.796, 8.919], [1.562, 7.909, 11.338], [2.529, 9.743, 5.719], [3.958, 5.033, 9.818], [0.84, 8.974, 7.522], [9.637, 7.379, 8.978], [9.82, 1.981, 8.051], [0.315, 0.647, 6.031], [0.964, 8.842, 10.178], [5.934, 2.507, 5.624], [5.158, 8.145, 8.389], [0.404, 1.805, 13.782], [6.824, 1.497, 12.71], [3.226, 0.999, 9.066], [1.952, 6.529, 10.625], [5.305, 6.587, 8.007], [7.865, 2.68, 13.132], [7.894, 6.068, 7.526], [2.774, 5.171, 10.943], [7.062, 10.428, 5.579], [6.457, 3.086, 9.667], [6.581, 5.103, 5.467], [7.075, 1.338, 7.777], [5.059, 8.904, 5.342], [7.426, 7.683, 5.506], [5.087, 8.274, 10.002], [3.038, 8.544, 11.856], [6.404, 0.512, 10.239], [7.891, 3.515, 10.33], [0.003, 4.905, 6.054], [1.467, 10.311, 6.804], [2.9, 5.617, 5.848], [6.392, 8.9, 7.647], [5.436, 4.038, 5.932], [9.386, 2.075, 13.24], [3.344, 5.16, 12.445], [8.679, 2.085, 10.29], [0.161, 3.307, 5.901], [8.515, 2.015, 5.728], [7.771, 3.822, 11.93], [0.634, 7.872, 12.629], [0.588, 1.452, 10.331], [3.004, 2.121, 10.218], [6.664, 0.124, 11.838], [6.114, 1.595, 9.045], [7.073, 1.446, 6.158], [10.377, 5.223, 7.653], [4.625, 1.343, 8.356], [3.629, 8.592, 6.012], [8.647, 4.805, 9.655], [6.535, 8.962, 6.008], [9.963, 1.967, 6.43], [4.356, 5.309, 8.272], [1.552, 4.062, 10.827], [9.2, 5.596, 5.333], [1.636, 2.462, 11.019], [3.391, 10.169, 9.949], [4.224, 9.261, 10.962], [9.53, 10.137, 9.159], [1.372, 5.433, 5.38], [4.016, 4.548, 5.261], [2.956, 5.472, 7.473], [5.168, 4.098, 7.547], [2.117, 0.875, 7.877], [7.431, 3.401, 14.5], [3.246, 7.139, 5.44], [9.157, 5.873, 8.506], [4.192, 3.809, 15.216], [4.273, 7.494, 22.739], [2.51, 1.75, 17.006], [0.775, 10.308, 22.694], [6.082, 10.427, 18.522], [4.439, 1.142, 18.401], [0.775, 3.688, 21.204], [4.275, 8.94, 21.217], [0.562, 0.23, 14.119], [6.027, 5.103, 20.722], [2.609, 5.088, 18.553], [9.912, 6.807, 17.78], [2.583, 9.424, 17.002], [4.274, 3.687, 21.206], [0.944, 7.904, 15.31], [1.538, 2.19, 12.625], [6.026, 10.353, 20.732], [0.774, 5.053, 22.679], [7.772, 10.307, 22.694], [7.777, 5.054, 22.679], [2.525, 5.102, 20.723], [7.774, 3.776, 19.078], [1.913, 4.437, 16.84], [2.594, 0.274, 18.573], [7.772, 2.25, 22.735], [9.403, 3.93, 17.043], [7.772, 7.494, 22.738], [7.806, 1.158, 18.844], [6.023, 6.35, 22.309], [7.967, 7.888, 17.292], [4.272, 2.248, 22.737], [0.775, 8.941, 21.22], [0.697, 2.7, 17.116], [7.834, 2.445, 17.296], [2.525, 2.573, 20.922], [9.525, 7.827, 20.928], [7.774, 8.941, 21.218], [9.523, 10.353, 20.738], [5.986, 4.875, 18.643], [6.023, 7.826, 20.926], [2.524, 10.354, 20.735], [9.524, 6.348, 22.309], [9.523, 1.106, 22.318], [2.524, 6.349, 22.309], [0.771, 1.317, 18.741], [9.37, 5.113, 18.615], [0.774, 2.25, 22.734], [9.584, 0.083, 18.582], [6.024, 1.102, 22.316], [7.509, 6.211, 18.323], [0.833, 8.131, 17.243], [3.94, 7.412, 15.351], [7.807, 7.242, 15.421], [0.754, 4.131, 19.026], [6.358, 1.146, 16.763], [9.536, 1.398, 16.895], [9.523, 2.574, 20.924], [4.278, 10.306, 22.691], [7.873, 9.139, 19.047], [4.275, 5.053, 22.68], [6.245, 3.797, 16.97], [4.712, 6.063, 17.676], [0.761, 9.275, 19.024], [4.15, 7.949, 17.275], [9.525, 5.102, 20.722], [6.022, 2.574, 20.923], [7.773, 3.689, 21.205], [2.525, 7.828, 20.927], [4.202, 3.942, 19.09], [4.458, 2.039, 16.319], [2.524, 1.104, 22.317], [9.507, 9.244, 16.938], [0.774, 7.494, 22.738], [2.265, 5.007, 14.534], [4.26, 9.173, 19.063], [7.836, 9.634, 12.279], [4.156, 0.696, 15.033], [2.806, 9.46, 14.363], [6.056, 8.776, 17.196], [0.782, 2.824, 14.995], [6.132, 5.279, 15.045], [9.406, 8.869, 13.97], [2.35, 6.994, 18.056]]}, "structure_after_r2SCAN": {"cell_angstrom": [10.5, 10.5, 28.0], "elements": "O Si Si O Si Si O O O O O O O O Si Si O Si O O Si O Si O O O O O O O O O Si Si Si Si O Si O O O O O O O O O Si Si Si O O Si O Si Si Si O O Si O Si O O O O O O O O Si O O O O Hf O Hf Hf O O Hf O O Hf O O O O O O O O O Hf O O O O Hf Hf O Hf Hf Hf O O Hf O Hf O O Hf Hf Hf O Hf O Hf Hf O Hf O O O O O O O O O O O O Hf O O Hf O O Hf Hf O O Ac O O O Ac O O Ac Ac O", "tags": "0011110101001001111010101000011110000011100111111000010001011110000010012121122121112112222211121212122112222122222112121111111221211112222112121111111111", "positions_angstrom": [[3.792, 8.636, 7.648], [7.759, 6.128, 5.915], [9.762, 1.265, 9.462], [5.026, 9.958, 12.079], [10.455, 8.799, 8.917], [1.582, 7.736, 11.226], [2.529, 9.743, 5.719], [4.075, 4.936, 9.813], [0.84, 8.974, 7.522], [9.616, 7.39, 8.96], [9.82, 1.981, 8.051], [0.315, 0.647, 6.031], [0.944, 8.776, 10.183], [5.934, 2.507, 5.624], [5.158, 8.145, 8.389], [0.272, 1.746, 13.677], [6.706, 1.485, 12.632], [3.228, 1.0, 9.056], [2.103, 6.451, 10.415], [5.305, 6.587, 8.007], [7.787, 2.613, 13.086], [7.894, 6.068, 7.526], [2.994, 5.21, 10.997], [7.062, 10.428, 5.579], [6.439, 3.106, 9.648], [6.581, 5.103, 5.467], [7.075, 1.338, 7.777], [5.059, 8.904, 5.342], [7.426, 7.683, 5.506], [5.08, 8.273, 9.995], [2.988, 8.469, 11.771], [6.328, 0.508, 10.185], [7.863, 3.523, 10.328], [0.003, 4.905, 6.054], [1.467, 10.311, 6.804], [2.9, 5.617, 5.848], [6.392, 8.9, 7.647], [5.436, 4.038, 5.932], [9.29, 1.993, 13.033], [3.671, 5.503, 12.425], [8.634, 2.086, 10.269], [0.161, 3.307, 5.901], [8.515, 2.015, 5.728], [7.694, 3.821, 11.931], [0.657, 7.446, 12.479], [0.6, 1.626, 10.263], [3.038, 2.122, 10.21], [6.547, 0.116, 11.771], [6.1, 1.617, 9.028], [7.073, 1.446, 6.158], [10.377, 5.223, 7.653], [4.625, 1.343, 8.356], [3.629, 8.592, 6.012], [8.64, 4.818, 9.667], [6.535, 8.962, 6.008], [9.963, 1.967, 6.43], [4.356, 5.309, 8.272], [1.8, 4.064, 11.205], [9.2, 5.596, 5.333], [1.717, 2.443, 11.086], [3.331, 10.149, 9.912], [4.158, 9.234, 10.921], [9.576, 10.162, 9.2], [1.372, 5.433, 5.38], [4.016, 4.548, 5.261], [2.956, 5.472, 7.473], [5.168, 4.098, 7.547], [2.117, 0.875, 7.877], [7.363, 3.262, 14.49], [3.246, 7.139, 5.44], [9.157, 5.873, 8.506], [3.844, 4.027, 14.919], [3.96, 7.674, 22.345], [2.217, 1.95, 16.722], [0.463, 10.488, 22.3], [5.798, 10.637, 18.105], [4.142, 1.301, 18.069], [0.462, 3.869, 20.81], [3.963, 9.12, 20.823], [0.361, 0.186, 14.101], [5.714, 5.284, 20.329], [2.35, 5.282, 18.199], [9.56, 7.012, 17.49], [2.285, 9.572, 16.623], [3.962, 3.868, 20.812], [0.717, 7.757, 15.067], [1.523, 1.872, 12.583], [5.714, 10.533, 20.339], [0.461, 5.234, 22.285], [7.46, 10.488, 22.3], [7.464, 5.235, 22.285], [2.212, 5.282, 20.329], [7.468, 3.929, 18.673], [1.616, 4.656, 16.5], [2.282, 0.448, 18.2], [7.46, 2.43, 22.341], [9.132, 4.138, 16.643], [7.46, 7.675, 22.344], [7.503, 1.34, 18.348], [5.711, 6.53, 21.915], [7.636, 8.035, 16.918], [3.96, 2.428, 22.343], [0.462, 9.122, 20.826], [0.41, 2.902, 16.805], [7.534, 2.65, 16.697], [2.213, 2.754, 20.528], [9.212, 8.007, 20.534], [7.462, 9.121, 20.824], [9.211, 10.534, 20.344], [5.683, 4.986, 18.242], [5.711, 8.007, 20.532], [2.211, 10.535, 20.341], [9.211, 6.529, 21.915], [9.21, 1.287, 21.924], [2.212, 6.53, 21.915], [0.441, 1.484, 18.389], [9.038, 5.271, 18.227], [0.462, 2.43, 22.34], [9.253, 0.279, 18.156], [5.711, 1.283, 21.922], [7.164, 6.353, 17.91], [0.511, 8.277, 16.947], [3.706, 7.449, 15.08], [7.54, 7.382, 15.046], [0.44, 4.295, 18.657], [6.012, 1.331, 16.362], [9.27, 1.588, 16.491], [9.211, 2.755, 20.53], [3.966, 10.486, 22.297], [7.573, 9.313, 18.653], [3.963, 5.234, 22.286], [5.894, 4.004, 16.528], [4.296, 6.267, 17.605], [0.45, 9.465, 18.657], [3.835, 8.094, 16.999], [9.213, 5.282, 20.328], [5.71, 2.755, 20.529], [7.46, 3.869, 20.811], [2.212, 8.008, 20.533], [3.898, 4.033, 18.704], [4.138, 2.305, 16.02], [2.212, 1.285, 21.923], [9.206, 9.387, 16.506], [0.462, 7.674, 22.344], [1.871, 5.487, 14.29], [3.93, 9.347, 18.698], [7.693, 9.586, 12.118], [3.864, 1.014, 14.675], [2.67, 9.681, 14.1], [5.73, 8.945, 16.831], [0.553, 2.946, 14.718], [5.65, 5.381, 14.389], [9.253, 8.729, 13.748], [1.995, 7.187, 17.778]]}, "run_times": ["melt and quench of 2 cells with the learned potential PET-MAD, 64 runs (154 atoms): 1,925 to 4,629 s each on 4 vCPUs (AMD EPYC, Intel Xeon).", "r²SCAN relaxation, 128 runs (154 atoms): 229 to 1,231 s each on 16 vCPUs (AMD EPYC, Intel Xeon).", "HSE06 single point, 4 runs (154 atoms): 626 to 1,275 s each on 16 vCPUs (AMD EPYC)."]}